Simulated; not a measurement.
{"formula": "Y4Sb2PSe", "space_group": "P2/m", "property": "Mössbauer parameters", "of": {"nucleus": "121Sb"}, "method": {"name": "r²SCAN+rVV10", "program": "dft", "known_error": "In our tests its isomer shifts missed 16 measured ones by 0.5 mm/s on average, and its quadrupole couplings missed 83 measured ones of various elements, three of them Sb's, by 10% in the median."}, "notes": ["The parameters are for atoms at rest. Velocities are for the γ ray of 37.13 keV. The coupling is eQVzz, for the ground level's tabulated quadrupole moment Q of −543 mb (Stone, IAEA, INDC(NDS)-0833, 2021). A site's number counts its element's sites in the structure's order.", "The isomer shift is against InSb, from the density at the nucleus by a straight line that is fitted to the measured shifts of 16 sites. In our tests that line put InSb itself at +0.47 mm/s, and not at zero. How well it ranks similar crystals hasn't been tested.", "Spin–orbit coupling is left out, which can move the gradients at and beside Sb. In our tests it moved some heavy elements' by next to nothing, and Bi's in Bi₂Se₃ by over half."], "caution": "Some of these results are doubtful; see the notes after them.", "structure": {"cell": {"a": 7.274, "b": 4.195, "c": 7.289, "beta": 109.33}, "sites": [["Y", "2m", 0.2362, 0, 0.7311], ["Y", "2n", 0.2456, 0.5, 0.2637], ["Sb", "1a", 0, 0, 0], ["Sb", "1e", 0.5, 0.5, 0], ["P", "1f", 0, 0.5, 0.5], ["Se", "1g", 0.5, 0, 0.5]], "relaxed_in": "r²SCAN+rVV10", "starting_structure": "a calculated one from the Alexandria database"}, "values": {"sites": {"Sb1": {"isomer_shift_mm_per_s": 1.59, "quadrupole_coupling_mm_per_s": -0.81, "Vzz_1e21_V_per_m2": 1.86, "asymmetry": 0.32, "Vzz_axis": "at 46° to its shortest bond (to Y)"}, "Sb2": {"isomer_shift_mm_per_s": 1.55, "quadrupole_coupling_mm_per_s": -1.08, "Vzz_1e21_V_per_m2": 2.47, "asymmetry": 0.06, "Vzz_axis": "along c"}}, "mean_isomer_shift_mm_per_s": 1.57}, "ground_state": {"method": "r²SCAN+rVV10", "program": "dft", "energy_above_hull_meV_per_atom": 43, "magnetic_order": "none"}, "notes_on_the_results": {"notes": ["At Sb2, a coarser mesh of k-points changes the quadrupole coupling by 0.08 mm/s.", "By Löwdin's projections, Sb1's valence shell holds 1.48 s and 3.97 p electrons, of which the p orbital along the axis of Vzz holds 1.33 electrons, and the two across it 1.32 each on average; Sb2's valence shell holds 1.52 s and 4.01 p electrons, of which the p orbital along the axis of Vzz holds 1.34 electrons, and the two across it 1.33 each on average. These counts move charge from anions to cations, so they compare only between sites with like neighbours, and to about 0.03 electron. In our tests an imbalance of under 0.2 electron followed the gradient poorly. In a few test crystals an s electron was worth about −19 mm/s of shift, and a p electron +1."]}, "run_times": {"this_property": ["r²SCAN+rVV10 single point with electric field gradients, 2 runs (8 atoms): 18 s (960 k-points) and 30 s (1,936 k-points) on 16 vCPUs (AMD EPYC).", "r²SCAN+rVV10 single point (8 atoms, 420 k-points): 18 s on 16 vCPUs (AMD EPYC).", "Together these used 18 vCPU-minutes."]}}